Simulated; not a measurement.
{"formula": "BiIrS", "space_group": "P2_13", "property": "point defect", "of": {"defect": "As on S's site"}, "method": {"name": "r²SCAN supercell at one k-point, searched from several starting structures in PBEsol, corrected for its size, and set against HSE06's band edges", "program": "VASP 6.6.1, with our DFT code for the band edges and the permittivity, and pydefect 0.10.1 for the correction", "known_error": "Twenty-four acceptors' levels were 0.26 eV from measured ones on average, and mostly too deep; formation energies were 0.5 eV off for Schottky and Frenkel pairs, nearly all in halides, and a like calculation of neutral oxygen vacancies was 0.8 eV off."}, "notes": ["Charges from +1 to −1 were calculated, in a supercell of 48 atoms whose images lie 10.7 Å apart. There, at one mean-value k-point, away from Γ, VASP relaxed six defect structures with PBEsol, and then, with r²SCAN, the best at each charge that the defect held. A relaxation stops, often at its first step in the second functional, once it is predicted to gain under 4 meV more in the first or 8 meV in the second, and that gain is counted. One that runs out of steps may have up to 50 meV left. The size correction (after Kumagai and Oba) uses a static permittivity of 26.", "This method has missed carriers that trap themselves on low-spin Co in its oxides, so it may miss one on Ir here, and a level near a band edge may in truth be deeper.", "The remaining notes are on the crystal's structure and ground state.", "Without spin–orbit coupling, the gap in r²SCAN of a compound of Pb, Bi or Po can be far wider than the real one, as it is in PbTe and Bi₂Te₃.", "With spin–orbit coupling a gap in r²SCAN is usually too narrow, so it needn't be nearer the real one than the gap without."], "caution": "Some of these results are doubtful; see the notes after them.", "values": {"host_band_gap_eV": 1.4, "stable_charges": [0, -1], "transition_levels": [{"charges": "0/-1", "above_valence_band_eV": 0.03, "below_conduction_band_eV": 1.38, "kind": "probably a shallow acceptor"}], "formation_energy_with_fermi_level_at_valence_band_top_eV": {"0": 1.46, "-1": 1.49}, "formation_energy_with_fermi_level_in_mid_gap_eV": 0.79, "growth_for_these_energies": {"favours_the_defect": "most", "chemical_potentials_from_elements_at_0_K_eV": {"As": -1.08, "S": -0.86}, "in_equilibrium_with": ["solid IrBi₂ from the Materials Project", "solid IrAsS (structure by analogy)"]}, "unpaired_electrons": {"0": 1, "-1": 0}}, "structure": {"cell": {"a": 6.185}, "sites": [["Bi", "4a", 0.3711, 0.3711, 0.3711], ["Ir", "4a", 0.0217, 0.0217, 0.0217], ["S", "4a", 0.6175, 0.6175, 0.6175]], "relaxed_in": "r²SCAN", "starting_structure": "a calculated one from the Materials Project"}, "ground_state": {"method": "r²SCAN", "program": "our DFT code", "energy_above_hull_meV_per_atom": 0, "magnetic_order": "none"}, "notes_on_the_results": {"notes": ["Aligned by the mean electrostatic potential, HSE06's valence-band top lies 0.31 eV below r²SCAN's, and its conduction-band bottom 0.14 eV above r²SCAN's, whose gap is 0.94 eV with the supercell's settings. These values leave out spin–orbit coupling, which narrows the ground state's gap by 0.18 eV. Unless it is said below, a deep level stays put while those edges move, so its depth changes by that edge's shift.", "At a charge of 0 the hole has a wide orbital made of the band's own states, so that hole's energy is counted from the valence-band top, and moves with it from r²SCAN to HSE06.", "At a charge of −1, it has 3 Ir at 2.50 Å and 1 Bi at 2.67 Å, where S had 3 Ir at 2.46 Å and 1 Bi at 2.64 Å. At a charge of 0, with one unpaired electron and 46% of the atoms' spin on two Bi, one As and four Ir, it has 3 Ir at 2.47 to 2.51 Å and 1 Bi at 2.71 Å, where S had 3 Ir at 2.46 Å and 1 Bi at 2.64 Å.", "The level (0/−1) is probably shallow, since nearly all of its depth is the correction for the cell's size. Only the nearest neighbours are listed, so longer bonds may be left out."]}, "run_times": {"this_property": ["Our DFT code, r²SCAN single point (12 atoms, 54 k-points): 10 s on 4 vCPUs (AMD EPYC).", "Our DFT code, HSE06 single point with band energies (12 atoms, 54 k-points, bands at 4 k-points): 89 s on 16 vCPUs (AMD EPYC).", "Our DFT code, r²SCAN single point with band energies (12 atoms, 5×5×5 k-mesh, bands at 4 k-points): 10 s on 4 vCPUs (AMD EPYC).", "Our DFT code, r²SCAN DFPT Γ-point phonons, permittivity and Born charges with their ground state (12 atoms, 5×5×5 k-mesh, further k-points of its own for the field's response): 46 s on 16 vCPUs (AMD EPYC).", "pydefect, finite-size charge corrections, 6 runs: 2 to 3 s each on 4 vCPUs (Intel Xeon), summing to 15 s.", "Its runs, timed or not, include those on the perfect crystal, and any on an element, but not those behind its hull of competing phases."]}}